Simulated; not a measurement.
{"formula": "Li2CaCeS4", "space_group": "P2/m", "property": "effective masses", "method": {"name": "r²SCAN without spin–orbit coupling or phonons, as the bare bands' conductivity masses, averaged over each edge's carriers at 300 K", "program": "The DFT code and BoltzTraP2 26.3.1"}, "notes": ["A carrier's mass is the harmonic mean over directions.", "The distance to the next band is the least at one k-point, among the states within 0.1 eV of the edge.", "Values are capped at 50 mₑ. A heavier mass is only rough, and the interpolation's noise can make it far too light.", "Coordinates of k are in the reciprocal axes of the conventional cell.", "The remaining notes are on the crystal's structure and ground state.", "r²SCAN leaves the 4f electron of trivalent Ce at the Fermi level, which can make an insulator a metal. A partly filled 4f shell has several states in r²SCAN, and a calculation can end in one that is up to 0.1 eV per atom above the lowest.", "The gap in r²SCAN is typically 20 to 30% too narrow, by our tests."], "caution": "Some of these results are doubtful; see the notes after them.", "values": {"electron_mass_mₑ": 27, "electron_masses_by_direction_mₑ": {"along b": 9.6, "at 2° from [101]": "over 50", "at 5° from [10−1]": "over 50"}, "electron_density_of_states_mass_mₑ": 39, "effective_density_of_conduction_states_at_300_K_per_cm3": 6.1e+21, "conduction_bottom_at": "zone-boundary point k = (0.5, 0.5, −0.5)", "distance_to_the_next_conduction_band_eV": 0.0, "hole_mass_mₑ": 1.7, "hole_masses_by_direction_mₑ": {"at 14° from [101]": 0.88, "along b": 2.9, "at 11° from [10−1]": 3.8}, "hole_density_of_states_mass_mₑ": 4.8, "effective_density_of_valence_states_at_300_K_per_cm3": 2.7e+20, "valence_top_at": "near k = (0.14, 0.08, −0.21)", "distance_to_the_next_valence_band_eV": 0.15}, "structure": {"cell": {"a": 6.516, "b": 4.011, "c": 6.836, "beta": 109.68}, "sites": [["Li", "1a", 0, 0, 0], ["Li", "1f", 0, 0.5, 0.5], ["Ca", "1e", 0.5, 0.5, 0], ["Ce", "1g", 0.5, 0, 0.5], ["S", "2m", 0.2502, 0, 0.7406], ["S", "2n", 0.247, 0.5, 0.2591]], "relaxed_in": "r²SCAN", "starting_structure": "a calculated one from the Alexandria database"}, "ground_state": {"method": "r²SCAN", "program": "dft", "energy_above_hull_meV_per_atom": 32, "magnetic_order": "none"}, "notes_on_the_results": {"notes": ["Electrons, whose edge lies at the zone-boundary point k = (0.5, 0.5, −0.5): 9.57 mₑ along b, 230 at 2° from [101] and 900 at 5° from [10−1], with a harmonic mean of 27.3. Their density-of-states mass, with all bands and valleys, is 39.0 mₑ. At the edge's own wavevector, the next band lies 0.02 eV higher. Among the states within 0.1 eV of the edge, that vertical distance falls to zero.", "HSE06 puts the conduction bottom at zone-boundary point k = (0, 0.5, 0.5), so the electrons' masses may differ from these.", "The conduction band may be cerium's 4f, which r²SCAN misplaces.", "A check of the slopes at some points suggests that the interpolation makes the electrons about 7% too light.", "The remaining notes are on the crystal's structure and ground state.", "Its Ce comes out tetravalent, with no moment, which is doubtful in a compound without N, O, F or Cl: in our tests Ce was trivalent in all 30 such compounds that had a gap and a measured structure, though most of their formulas ask for that. So the real crystal, if it exists, may have moments on Ce, and then a narrower gap or none, whatever the method's usual error."], "on_the_method": {"known_error": "We have no test on bands as narrow as its electrons', whose masses depend strongly on the functional, and whose real carriers often hop as small polarons."}}, "run_times": {"this_property": ["r²SCAN single point with band energies, 2 runs (8 atoms, 54 k-points): 7 s (bands at 1 k-point) and 12 s (bands at 96 k-points) on 4 vCPUs (Intel Xeon).", "r²SCAN single point with band energies, 4 runs (8 atoms, 54 k-points): from 5 s (bands at 285 k-points) to 8 s (bands at 261 k-points) on 16 vCPUs, summing to 25 s.", "BoltzTraP2, band interpolation and Boltzmann transport (8 atoms, 10 bands, 602 irreducible k-points): 9 s on 4 vCPUs (AMD EPYC).", "Together these used 8.5 vCPU-minutes."]}}